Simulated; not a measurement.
{"formula": "Ba3Ga2O6", "space_group": "I4/mmm", "property": "point defect", "of": {"defect": "O vacancy", "site": ["O", "8g", 0, 0.5, 0.0873]}, "method": {"name": "r²SCAN supercell at one k-point, searched from several starting structures in PBEsol, corrected for its size, and set against HSE06's band edges", "program": "VASP 6.6.1, with our DFT code for the band edges and the permittivity, and pydefect 0.10.1 for the correction", "known_error": "Seven anion vacancies' levels were 0.6 eV from measured ones on average; formation energies were 0.5 eV off for Schottky and Frenkel pairs, nearly all in halides, and a like calculation of neutral oxygen vacancies was 0.8 eV off."}, "notes": ["The remaining notes are on the crystal's structure and ground state.", "The gap in r²SCAN is typically 20 to 30% too narrow, by our tests."], "caution": "Some of these results are doubtful; see the notes after them.", "values": {"host_band_gap_eV": 2.42, "stable_charges": [2, 1, 0], "further_charges_may_be_stable": true, "transition_levels": [{"charges": "+2/+1", "above_valence_band_eV": 2.35, "below_conduction_band_eV": 0.07, "kind": "shallow donor"}, {"charges": "+1/0", "above_valence_band_eV": 2.4, "below_conduction_band_eV": 0.02, "kind": "shallow donor"}], "formation_energy_with_fermi_level_at_valence_band_top_eV": {"+2": -4.92, "+1": -2.58, "0": -0.18}, "formation_energy_with_fermi_level_in_mid_gap_eV": -2.51, "growth_for_these_energies": {"favours_the_defect": "most", "chemical_potentials_from_elements_at_0_K_eV": {"O": -3.78}, "in_equilibrium_with": ["the phases into which the crystal would decompose, in its place", "solid Ba₄Ga₂O₇ from the Materials Project", "solid Ba₃Ga₄O₉ from the Materials Project", "solid BaGa₄ from the Materials Project"]}, "opposite_growth": {"chemical_potentials_from_elements_at_0_K_eV": {"O": -1.1}, "in_equilibrium_with": ["the phases into which the crystal would decompose, in its place", "O₂ gas at 1000 K and 1 bar"], "adds_to_formation_energy_eV": 2.68}}, "structure": {"cell": {"a": 3.962, "c": 21.65}, "sites": [["Ba", "2a", 0, 0, 0], ["Ba", "4e", 0, 0, 0.182], ["Ga", "4e", 0, 0, 0.3947], ["O", "4e", 0, 0, 0.3084], ["O", "8g", 0, 0.5, 0.0873]], "relaxed_in": "r²SCAN", "starting_structure": "a calculated one from the Open Quantum Materials Database"}, "ground_state": {"method": "r²SCAN", "program": "our DFT code", "energy_above_hull_meV_per_atom": 80, "magnetic_order": "none"}, "notes_on_the_results": {"notes": ["The perfect crystal gains by a distortion that a defect or a carrier set off in another calculation, so it is probably unstable at 0 K, and these numbers are for the undistorted form.", "Its formation energy is below zero at every Fermi level, so either the crystal takes up this defect in bulk, or a competing phase that would limit it isn't listed.", "Charges from +2 to 0 were calculated, in a supercell of 99 atoms whose images lie 11.9 Å apart. There, at one mean-value k-point, away from Γ, VASP relaxed seven defect structures with PBEsol, and then, with r²SCAN, the best at each charge that the defect held. A relaxation stops, often at its first step in the second functional, once it is predicted to gain under 4 meV more in the first or 8 meV in the second, and that gain is counted. One that runs out of steps may have up to 50 meV left. The size correction (after Kumagai and Oba) uses a static permittivity of 13 to 21 by axis. Of two sites it is on the one that is lowest at a charge of +2, by 1.67 eV in PBEsol. Its other charges were started only there, and on another site its levels may differ.", "Aligned by the mean electrostatic potential, HSE06's valence-band top lies 0.83 eV below r²SCAN's, and its conduction-band bottom 0.29 eV above r²SCAN's, whose gap is 1.30 eV with the supercell's settings. Unless it is said below, a deep level stays put while those edges move, so its depth changes by that edge's shift.", "The level (+2/+1) is shallow: no deeper state of its electron was found by a search that began in PBEsol, and a hydrogen-like model with a calculated band mass of 0.39 free-electron masses binds it by roughly 0.067 eV. The level (+1/0) is shallow: no deeper state of its electron was found by a search that began in PBEsol, and a hydrogen-like model with a calculated band mass of 0.39 free-electron masses binds it by roughly 0.017 eV.", "At a charge of +2, its 2 nearest Ga (at first 2.02 Å away) move about 0.35 Å outwards.", "These energies put the crystal 80 meV per atom above its competing phases of other formulas, so it is taken as level with them, which narrows the chemical potentials' range or fixes them.", "No run was made at a negative charge, since the search stops where PBEsol shows no level of the defect's own for more electrons, so such a state isn't ruled out.", "O₂ is taken as no richer than at 1000 K and 1 bar, and all else is at 0 K. No growth is in equilibrium with so unstable a crystal. Its own atoms' chemical potentials are on average 0.08 eV higher than those that are used, and one element's may be many times that, which would shift the formation energies, but not the levels.", "HSE06 often makes so wide a gap too narrow, by a few tenths of an eV or, in the widest, by over 2 eV, so levels may lie further from one edge or both than is given, and one just inside the true gap may be missed. The edges' error also passes into the formation energies of charged states, and of those with a shallow or localised carrier."]}, "run_times": {"this_property": ["Our DFT code, r²SCAN single point (11 atoms, 64 k-points): 5 s on 4 vCPUs (AMD EPYC 9R45).", "Our DFT code, HSE06 single point with band energies (11 atoms, 147 k-points, bands at 2 k-points): 77 s on 16 vCPUs (AMD EPYC).", "Our DFT code, r²SCAN single point with band energies (11 atoms, 144 k-points, bands at 4 k-points): 8 s on 4 vCPUs (Intel Xeon 6975P-C).", "Our DFT code, r²SCAN DFPT Γ-point phonons, permittivity and Born charges with their ground state (11 atoms, 100 k-points, further k-points of its own for the field's response): 22 s on 16 vCPUs (AMD EPYC).", "pydefect, finite-size charge corrections, 5 runs: 2 to 4 s each on 4 vCPUs, summing to 17 s.", "Its runs, timed or not, include those on the perfect crystal, and any on an element, but not those behind its hull of competing phases."]}}